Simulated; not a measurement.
{"formula": "K4Y3SbSe8", "space_group": "R-3m", "property": "lattice thermal conductivity", "of": {"temperature_K": 600}, "method": {"name": "the phonons' Boltzmann equation with three-phonon, four-phonon and isotope scattering, and wave-like tunnelling between branches, on forces from r²SCAN+rVV10", "program": "The DFT code, phono3py 4.13 and FourPhonon 1.3, with our own scripts for the force constants", "known_error": "In our test of r²SCAN near 300 K on 7 crystals with such strongly damped phonons, it was typically a factor of 1.4 from the measured value, and mostly too low."}, "notes": ["The crystal is taken as perfectly ordered, and any mixing of its elements on one kind of site, as in a solid solution, would usually lower the conductivity, and greatly if their masses differ widely.", "The conductivity is a mean over directions, for the perfect lattice as it is at 0 K, whether or not that survives to this temperature.", "The force constants were fitted to the forces in 84 randomly displaced supercells, with Born charges found by perturbation theory with r²SCAN.", "The strongest bonds set the cubic forces' share, which says little of a loosely held atom.", "The carriers' medians are weighted by the heat that each mode carries, and that of the free path needn't be the product of the other two. These medians follow whichever modes still carry the heat, so more scattering can raise them.", "Branches are counted from the lowest at each wavevector.", "The phonons' mesh has 441 wavevectors, and a listed mode's share of the heat is that of all its equivalent wavevectors together. The modes nearest Γ also stand for the longer waves that the mesh misses, so their shares, and those of the lowest frequencies, depend on the mesh. The four-phonon rates are sampled at random, so the lifetime and share of a mode that is scattered mostly that way can be far off.", "Tunnelling between branches is in the conductivity, and is left out of the shares of the heat and of the medians.", "This cell is nearly made up of copies of a smaller one, whose branches it folds together, so tunnelling's share isn't settled. In our test, on structures that a learned potential relaxed and with its forces, practically pure MgO, Si and AlN in cells of 16 to 64 atoms got 11 to 25% less conductivity than in their own cells, and up to 22% of it counted as tunnelling, against under 1%.", "An element's sites are numbered in the order in which the structure lists them.", "Wavevectors q are in the reciprocal axes of the conventional cell.", "The values leave out spin–orbit coupling.", "The remaining notes are on the crystal's structure and ground state.", "The gap in r²SCAN+rVV10 is typically 20 to 30% too narrow, by our tests."], "caution": "Some of these results are doubtful; see the notes after them.", "values": {"conductivity_W_per_m_K": 1.4, "conductivity_by_axis_W_per_m_K": {"a": 1.6, "b": 1.6, "c": 1.0}, "isotopically_pure_conductivity_W_per_m_K": 1.4, "conductivity_in_100_nm_grains_W_per_m_K": 1.3, "conductivity_by_axis_within_one_100_nm_grain_W_per_m_K": {"a": 1.5, "b": 1.5, "c": 0.9}, "frequency_below_which_heat_is_carried_in_100_nm_grains_cm-1": {"50%": 56, "90%": 135}, "percent_of_heat_by_the_lowest_three_branches_in_100_nm_grains": 55, "lattice_thermal_diffusivity_mm2_per_s": 0.99, "isochoric_heat_capacity_MJ_per_m3_K": 1.43, "heat_carriers": {"median_free_path_nm": 7.1, "median_speed_km_per_s": 2.0, "median_lifetime_ps": 3.6, "percent_of_heat_capacity_that_carries_half_the_heat": 2.4}, "frequency_below_which_heat_is_carried_cm-1": {"50%": 52, "90%": 131}, "percent_of_heat_by_frequency_cm-1": {"0 to 20": 13, "20 to 40": 24, "40 to 60": 24, "60 to 80": 12, "80 to 100": 6, "100 to 120": 7, "120 to 140": 8, "140 to 160": 3, "over 160": 5}, "percent_of_heat_by_branch": {"1": 21, "2": 18, "3": 22, "4": 4, "5": 3, "6": 3, "7 to 48": 30}, "modes_that_carry_the_most_heat": [{"branch": 1, "at": "q = (0, 1/7, 1/3)", "equivalent_wavevectors": 6, "frequency_cm-1": 17, "speed_km_per_s": 2.1, "lifetime_ps": 48, "percent_of_heat": 4.0}, {"branch": 3, "at": "q = (1/7, 0, 0)", "equivalent_wavevectors": 6, "frequency_cm-1": 30, "speed_km_per_s": 4.5, "lifetime_ps": 7.9, "percent_of_heat": 3.8}, {"branch": 2, "at": "q = (1/7, 0, 0)", "equivalent_wavevectors": 6, "frequency_cm-1": 18, "speed_km_per_s": 2.8, "lifetime_ps": 14, "percent_of_heat": 2.5}, {"branch": 2, "at": "q = (0, 1/7, 1/3)", "equivalent_wavevectors": 6, "frequency_cm-1": 18, "speed_km_per_s": 2.1, "lifetime_ps": 29, "percent_of_heat": 2.5}, {"branch": 3, "at": "q = (1/7, 0, 1/3)", "equivalent_wavevectors": 6, "frequency_cm-1": 32, "speed_km_per_s": 3.8, "lifetime_ps": 7.6, "percent_of_heat": 2.1}, {"branch": 3, "at": "q = (0, 0, 1/3)", "equivalent_wavevectors": 2, "frequency_cm-1": 19, "speed_km_per_s": 3.8, "lifetime_ps": 23, "percent_of_heat": 2.0}, {"branch": 3, "at": "q = (1/7, 1/7, 0)", "equivalent_wavevectors": 6, "frequency_cm-1": 49, "speed_km_per_s": 4.0, "lifetime_ps": 6.3, "percent_of_heat": 1.7}, {"branch": 3, "at": "q = (1/7, 1/7, 1/3)", "equivalent_wavevectors": 12, "frequency_cm-1": 52, "speed_km_per_s": 3.7, "lifetime_ps": 3.5, "percent_of_heat": 1.5}], "heat_capacity_weighted_anharmonic_linewidth_percent_of_frequency": 4.1, "that_linewidth_without_four_phonon_scattering_percent": 2.6, "cubic_forces_at_classical_thermal_displacements_percent_of_harmonic": 27, "four_phonon_percent_of_heat_carrying_phonons_scattering": 17, "tunnelling_percent_of_conductivity": null}, "structure": {"cell": {"a": 8.372, "c": 22.639}, "sites": [["K", "3a", 0, 0, 0], ["K", "9e", 0.5, 0, 0], ["Y", "9d", 0.5, 0, 0.5], ["Sb", "3b", 0, 0, 0.5], ["Se", "6c", 0, 0, 0.2361], ["Se", "18h", 0.1662, 0.8338, 0.0974]], "relaxed_in": "r²SCAN+rVV10", "starting_structure": "a calculated one from the Alexandria database"}, "ground_state": {"method": "r²SCAN+rVV10", "program": "dft", "energy_above_hull_meV_per_atom": 5, "magnetic_order": "none"}, "notes_on_the_results": {"notes": ["The conductivity would be 20% higher without four-phonon scattering, and unchanged in the relaxation-time approximation.", "Our own correction for the longest sound waves, which phono3py's mesh samples poorly, gives 7% of the conductivity.", "The grains' walls are taken to scatter every phonon. The conductivity in grains includes 0.40 W/(m K) of tunnelling, which was calculated again with the walls' scattering added to the modes' widths. The values by axis within one grain include tunnelling.", "Tunnelling isn't calculated again for the mean values without four-phonon scattering and with one isotope of each element, but is held at 0.40 W/(m K).", "By the fitted force constants, the lowest optical mode at Γ is 63 cm⁻¹, with 41% of its kinetic energy on Se (27% on Se2 and 14% on Se1), 38% on Sb and 11% on Y; and the lowest mode of the waves that double the cell, at q = (0, 0, 3/2), is 40 cm⁻¹, moving the atoms mostly perpendicular to c, with 48% of its kinetic energy on Se (36% on Se2 and 12% on Se1), 30% on Y and 22% on Sb. Under 40 cm⁻¹ the fit can be off by tens of cm⁻¹, and can hide a weak instability. A mode can be low because its atoms are heavy, so these shares needn't show which atom is held most loosely.", "At 600 K its phonons are strongly damped. Heat then also shifts their frequencies, which is left out, and can change the value by a third or more.", "A separate calculation of its harmonic spectrum, by frozen waves, found no imaginary mode at its own wavevectors."]}, "run_times": {"this_property": ["Drawing of randomly displaced supercells: 1 s on 4 vCPUs (AMD EPYC).", "r²SCAN+rVV10 single point, 88 runs: from 8 s (48 atoms, 4 k-points) to 85 s (80 atoms, 4 k-points) on 16 vCPUs, summing to 44 min.", "r²SCAN DFPT permittivity and Born charges with their ground state (16 atoms, 50 k-points, further k-points of its own for the field's response): 67 s on 16 vCPUs (Intel Xeon).", "phono3py and FourPhonon, phonon Boltzmann transport with three-phonon scattering and randomly sampled four-phonon processes, after a fit of force constants to given forces (16 atoms, 441 three-phonon q-points): 2.4 min on 16 vCPUs (AMD EPYC).", "Together these used 13 vCPU-hours."]}}